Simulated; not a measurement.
{"formula": "NbSi2", "space_group": "P6_222", "property": "relaxed structure and ground state", "method": {"name": "PBE", "program": "dft", "in_general": "The crystal is relaxed with density functional theory in a plane-wave PAW code, using PBE, a GGA functional, with spin. DFT starts from a learned potential's guess (PET-MAD or PET-OMat) where that lies near the starting structure, and from the starting structure too where the guess goes far. A few collinear magnetic orders are tried wherever a moment survives, and the relaxation keeps the starting symmetry unless such an order lowers it. All this is at 0 K, for perfectly ordered crystals, without zero-point energy, spin–orbit coupling, a Hubbard U or long-range dispersion forces."}, "structure": {"cell": {"a": 4.813, "c": 6.612}, "sites": [["Nb", "3c", 0.5, 0, 0], ["Si", "6i", 0.1592, 0.3184, 0]], "relaxed_in": "PBE", "starting_structure": "a measured one from the Crystallography Open Database", "before_relaxation": {"space_group": "P6_222", "cell": {"a": 4.797, "c": 6.592}, "sites": [["Nb", "3c", 0.5, 0, 0], ["Si", "6i", 0.1593, 0.3186, 0]]}}, "values": {"volume_Å3_per_atom": 14.74, "density_g_per_cm3": 5.6, "formation_energy_eV_per_atom": -0.558, "band_gap_eV": 0.0, "magnetic_order": "none"}, "measured": ["Measured at an unlisted temperature: a = 4.797 Å and c = 6.592 Å (Materials Research Society Symposia Proceedings 646 N4.3.1, 2001; COD 1532204). The relaxed volume is 1.0% larger. In the measured cell, the relaxed fractional coordinates put every atom within 0.01 Å of its measured place."], "notes_on_the_results": {"notes": ["Relaxed NbSi₂: space group P6_222, 9 atoms in the primitive cell, 14.74 Å³ per atom, 5.60 g/cm³", "Neighbours: Nb has 10 Si (4 at 2.62, 4 at 2.75 and 2 at 2.84 Å) and 4 Nb at 3.26 Å. Si has 5 Si (2 at 2.57, 1 at 2.65 and 2 at 2.84 Å) and 5 Nb (2 at 2.62, 2 at 2.75 and 1 at 2.84 Å).", "Formation energy: −0.558 eV per atom, from bcc Nb (space group Im-3m) and Si (space group Fd-3m).", "Magnetism: no moments. No lower state came from starting with parallel spins.", "Band gap (PBE): none, so it is a metal. The density of states at the Fermi level, averaged over about 0.1 eV, is 0.39 per eV per atom."]}, "run_times": {"this_calculation": ["PBE single point, 5 runs (9 atoms): from 4 s (100 k-points, spin-polarised) to 9 s (384 k-points, spin-polarised, light settings) on 4 vCPUs, summing to 29 s.", "PBE relaxation, 2 runs (9 atoms): 9 s (384 k-points, 6 steps) and 17 s (800 k-points, 3 steps) on 4 vCPUs.", "PBE single point with band energies (9 atoms, 384 k-points, bands at 152 k-points): 12 s on 4 vCPUs (AMD EPYC).", "Together these used 4.5 vCPU-minutes."]}}